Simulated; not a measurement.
{"formula": "YVO4", "space_group": "Cmcm", "property": "point defect", "of": {"defect": "Co on Y's site"}, "method": {"name": "r²SCAN supercell at one k-point, searched from several starting structures in PBEsol, relaxed in VASP, given its energies by single points in our DFT code, corrected for its size, and set against HSE06's band edges", "program": "VASP 6.6.1 for the supercells' structures, with our DFT code for their energies, our DFT code for the band edges and the permittivity, and pydefect 0.10.1 for the correction", "known_error": "Twenty-nine levels of Ti to Cu, nearly all in tetrahedral semiconductors, were 0.2 eV from measured ones on average, but both in gaps of over 3.5 eV were 0.8 too high; formation energies were 0.5 eV off for Schottky and Frenkel pairs, nearly all in halides, and a like calculation of neutral oxygen vacancies was 0.8 eV off. All those tests but the oxygen vacancies' had VASP's energies for the supercells, and not our DFT code's. The cells weren't relaxed again in our DFT code, which would usually change the energies only slightly. A capture's relaxation and emission peak are more sensitive to that."}, "notes": ["Charges from +2 to −2 were calculated, in a supercell of 72 atoms whose images lie 9.7 Å apart. There, at one mean-value k-point, away from Γ, VASP relaxed 27 defect structures with PBEsol, and then, with r²SCAN, the best at each charge that the defect held. A relaxation stops, often at its first step in the second functional, once it is predicted to gain under 4 meV more in the first or 8 meV in the second, and that gain is counted. One that runs out of steps may have up to 50 meV left. The size correction (after Kumagai and Oba) uses a static permittivity of 9.8 to 16.8 by axis.", "The remaining notes are on the crystal's structure and ground state.", "In our tests on thirteen oxides of pentavalent V, the gap in r²SCAN was from 13% narrower than the measured one to 30% wider, and more often wider."], "structure": {"cell": {"a": 5.781, "b": 8.639, "c": 7.165}, "sites": [["Y", "4a", 0, 0, 0], ["V", "4c", 0, 0.3648, 0.25], ["O", "8f", 0, 0.2555, 0.0582], ["O", "8g", 0.2452, 0.9757, 0.25]], "relaxed_in": "r²SCAN", "starting_structure": "a calculated one from the Open Quantum Materials Database"}, "values": {"host_band_gap_eV": 4.88, "stable_charges": [2, 1, 0, -1, -2], "transition_levels": [{"charges": "+2/+1", "above_valence_band_eV": 0.72, "below_conduction_band_eV": 4.16}, {"charges": "+1/0", "above_valence_band_eV": 1.27, "below_conduction_band_eV": 3.61}, {"charges": "0/-1", "above_valence_band_eV": 2.44, "below_conduction_band_eV": 2.44}, {"charges": "-1/-2", "above_valence_band_eV": 4.66, "below_conduction_band_eV": 0.22}], "formation_energy_with_fermi_level_at_valence_band_top_eV": {"+2": -0.81, "+1": -0.09, "0": 1.18, "-1": 3.62, "-2": 8.29}, "formation_energy_with_fermi_level_in_mid_gap_eV": 1.18, "growth_for_these_energies": {"favours_the_defect": "most", "chemical_potentials_from_elements_at_0_K_eV": {"Co": -1.72, "Y": -8.84}, "in_equilibrium_with": ["O₂ gas at 1000 K and 1 bar", "solid Co₃O₄ from the Materials Project", "solid CoV₂O₆ from the Materials Project"]}, "unpaired_electrons": {"+2": 2, "+1": null, "0": 4, "-1": 3, "-2": 2}, "capture_of_a_carrier": {"charge_before": -1, "captures": "hole", "zero_phonon_line_eV": 2.44, "relaxation_energy_eV": 0.73, "mean_phonon_energy_meV": 83, "huang_rhys_factor": null, "classical_barrier_to_nonradiative_capture_eV": null, "emission_peak_if_radiative_eV": 1.71, "emission_width_at_300_K_eV": 0.6}}, "ground_state": {"method": "r²SCAN", "program": "our DFT code", "energy_above_hull_meV_per_atom": 97, "magnetic_order": "none"}, "notes_on_the_results": {"notes": ["Aligned by the mean electrostatic potential, HSE06's valence-band top lies 0.68 eV below r²SCAN's, and its conduction-band bottom 0.53 eV above r²SCAN's, whose gap is 3.66 eV with the supercell's settings. Unless it is said below, a deep level stays put while those edges move, so its depth changes by that edge's shift.", "The formation energies and levels are from single points in our DFT code with r²SCAN, at the same k-point, on the structures that VASP relaxed: the perfect cell's and the defect's at charges of +2, +1, 0, −1 and −2. The elements' energies are our DFT code's too, as the chemical potentials are. The structures, the spins, the orbitals that decide which states count and the relaxation that follows a capture are VASP's. So are r²SCAN's own gap and band edges above, and the energy by which the perfect crystal traps a carrier, which therefore compares only roughly with the energies here.", "At a charge of 0, with four unpaired electrons and 79% of the atoms' spin on one Co, it has 6 O at 1.87 to 2.17 Å, where Y had 6 O at 2.25 to 2.29 Å. At a charge of −1, with three unpaired electrons and 90% of the atoms' spin on one Co, it has 6 O at 1.97 to 2.21 Å, where Y had 6 O at 2.25 to 2.29 Å. At a charge of +1, with one unpaired electron and 72% of the atoms' spin on one Co, it has 6 O at 1.84 to 1.97 Å, where Y had 6 O at 2.25 to 2.29 Å. At a charge of +2, with two unpaired electrons and 62% of the atoms' spin on one Co, it has 6 O at 1.78 to 1.96 Å, where Y had 6 O at 2.25 to 2.29 Å. At a charge of −2, with two unpaired electrons and 78% of the atoms' spin on one Co, it has 6 O at 1.95 to 2.28 Å, where Y had 6 O at 2.25 to 2.29 Å.", "At a charge of −1 the defect can capture a hole from the valence-band top, which frees 2.44 eV. The atoms then move, by 1.6 amu^½ Å in mass-weighted distance, and give 0.73 eV to phonons, so the emission peaks at 1.71 eV. Of that relaxation, 0.36 eV is the correction for the cell's size, mostly for the ions' polarisation beyond it. The motion and its forces are only those within the cell. By the forces that set off that motion, the phonons' mean energy is 83 meV. That makes the band 0.58 eV wide at half its height in the cold, and 0.60 eV at 300 K. The classical barrier to capture and the Huang–Rhys factor are too sensitive to the small forces that were left on the initial structure to be given. Any error in HSE06's gap passes into these energies. Stiff modes rule the phonons' mean energy, so a Huang–Rhys factor made from it would be a lower bound. This isn't the light of a transition within Co's own d or f shells, which wasn't calculated. The hole is taken from its band's edge, though by this method it first traps itself in this crystal, by 0.57 eV, which would lower the zero-phonon line by as much. In our tests in GaN, this method's emission peaks were 0.15 to 0.9 eV too low.", "Where Co has a partly filled d or f shell, its levels are less sure, since r²SCAN misplaces such a shell. The spin isn't settled, since with three unpaired electrons the charge of +1 lies only about 0.08 eV higher than with one. That near the conduction-band bottom, and at so high a charge, (−1/−2) may not lie in the gap at all, given the error of the correction for the cell's size.", "O₂ is taken as no richer than at 1000 K and 1 bar, and all else is at 0 K. With the Fermi level less than 0.40 eV above the valence-band top, or less than 1.25 eV below the conduction-band bottom, its energy is below zero, so it would form until it had pushed the Fermi level back.", "The level (−1/−2) lies inside r²SCAN's own conduction band, and would leave the gap if it moved with that edge to HSE06's. By this method, the last electron at a charge of −2 is bound hardly more deeply, if at all, than one that traps itself in the perfect crystal, which gains 0.65 eV with its self-interaction avoided. So it may belong or pass to the host, and that charge may not be stable. By this method, the last hole at a charge of +2 is bound hardly more deeply, if at all, than one that traps itself in the perfect crystal, which gains 0.57 eV with its self-interaction avoided. So it may belong or pass to the host, and that charge may not be stable. An electron that might trap itself beside it wasn't sought. Only the nearest neighbours are listed, so longer bonds may be left out. In such a compound of V, HSE06's gap may be too wide as well as too narrow, and the levels' depths err with it. The edges' error also passes into the formation energies of charged states, and of those with a shallow or localised carrier.", "The remaining notes are on the crystal's structure and ground state.", "The crystal lies 97 meV per atom above another structure of this formula, a measured one (COD 9009764) in space group I4_1/amd."]}, "run_times": {"this_property": ["Our DFT code, r²SCAN single point (12 atoms, 48 k-points): 8 s on 4 vCPUs (Intel Xeon).", "Our DFT code, HSE06 single point with band energies (12 atoms, 32 k-points, bands at 1 k-point): 20 s on 16 vCPUs (AMD EPYC).", "Our DFT code, r²SCAN single point with band energies (12 atoms, 120 k-points, bands at 4 k-points): 14 s on 4 vCPUs (Intel Xeon).", "Our DFT code, r²SCAN DFPT Γ-point phonons, permittivity and Born charges with their ground state (12 atoms, 48 k-points, further k-points of its own for the field's response): 18 s on 16 vCPUs (AMD EPYC).", "pydefect, finite-size charge corrections, 32 runs: 2 to 4 s each on 4 vCPUs (AMD EPYC), summing to 95 s.", "Our DFT code, r²SCAN single point, 6 runs (72 atoms, 1 k-point): from 49 s to 85 s (both of those: spin-polarised, charged cell) on 4 vCPUs (Intel Xeon), summing to 6.2 min.", "Its runs, timed or not, include those on the perfect crystal, and any on an element, but not those behind its hull of competing phases."]}}